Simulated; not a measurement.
{"formula": "Ho2O2S", "space_group": "P-3m1", "property": "electric field gradients and quadrupole couplings", "method": {"name": "r²SCAN", "program": "our DFT code", "known_error": "In our tests on 74 crystals, 83 quadrupole couplings of various elements lay typically 10% from the measured ones, and within 25% four times in five, though small ones can be far off."}, "notes": ["The gradients are for atoms at rest. Vzz is the tensor's principal value of largest size. A coupling is the size of eQVzz/h, for the isotope's tabulated quadrupole moment Q (Stone, IAEA, INDC(NDS)-0833, 2021).", "Any hyperfine field from the 4f moments of Ho is left out.", "The remaining notes are on the crystal's structure and ground state.", "Ho is calculated as trivalent, with its 4f electrons held in the core, so their moment and levels are left out. Its PAW file is pslibrary's, regenerated with an added f projector that was set by agreement with VASP.", "The gap in r²SCAN is usually too narrow, but the 4f levels that are left out, above all Pr's and Tb's, can really lie inside a wide gap, and make the real one narrower still."], "caution": "The crystal's structure or ground state is in some doubt; see the notes after the results.", "values": {"sites": {"Ho": {"Vzz_1e21_V_per_m2": null}, "O": {"Vzz_1e21_V_per_m2": -1.63, "asymmetry": 0.0, "Vzz_axis": "along c (towards a neighbouring Ho)", "isotope": "17O", "quadrupole_coupling_size_MHz": 1.01, "highest_NQR_line_MHz": 0.302}, "S": {"Vzz_1e21_V_per_m2": 1.72, "asymmetry": 0.0, "isotope": "33S", "quadrupole_coupling_size_MHz": 2.88, "highest_NQR_line_MHz": 1.44}}}, "structure": {"cell": {"a": 3.761, "c": 6.551}, "sites": [["Ho", "2d", "1/3", "2/3", 0.2834], ["O", "2d", "1/3", "2/3", 0.6289], ["S", "1a", 0, 0, 0]], "relaxed_in": "r²SCAN", "starting_structure": "a calculated one from the Materials Project"}, "ground_state": {"method": "r²SCAN", "program": "our DFT code", "energy_above_hull_meV_per_atom": 0, "magnetic_order_without_4f_moments": "none"}, "notes_on_the_results": {"notes": ["In 10²¹ V/m², Vzz comes out as +2.43 (asymmetry 0.00) at Ho. That isn't given as a value, since the 4f electrons are frozen as a round shell, which leaves out their own gradient.", "By Löwdin's projections, O's p orbital along the axis of Vzz holds 1.68 electrons, and the two across it 1.65 each on average. These counts move charge from anions to cations, so they compare only between sites with like neighbours, and to about 0.03 electron. In our tests an imbalance of under 0.2 electron followed the gradient poorly.", "The remaining notes are on the crystal's structure and ground state.", "Learned potentials relaxed some other structures of this formula and put them higher, and DFT didn't calculate them, so one may still be lower."]}, "run_times": {"this_property": ["Our DFT code, r²SCAN single point with electric field gradients (5 atoms, 576 k-points): 3 s on 4 vCPUs (AMD EPYC).", "Our DFT code, r²SCAN single point (5 atoms, 576 k-points): 5 s on 4 vCPUs (AMD EPYC).", "Together these used 32 vCPU-seconds."]}}